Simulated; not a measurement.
{"formula": "C14H12ClNO2", "space_group": "P-1", "property": "refractive index and optical absorption", "method": {"name": "r²SCAN+rVV10 by independent particles, moved to HSE06's gap, without excitons, local fields, phonons or spin–orbit coupling", "program": "dft", "known_error": "In our tests on three crystals of molecules or rare-gas atoms the refractive index was 6 to 9% too high, partly because their relaxed cells are denser than the measured ones."}, "notes": ["Local fields, which are strong in a molecule or a molecular ion, would lower the index most along its bonds, and can halve the birefringence, though they hardly changed a carbonate's.", "The onsets rest on HSE06's gap, which is too narrow in such crystals, and leave out excitons, which lower a real edge and so take back much of that error, or reverse it. In our two tests, that gap lay 0.3 and 0.4 eV above the measured edge of absorption.", "The remaining notes are on the crystal's structure and ground state.", "In a crystal of molecules, the gap in r²SCAN+rVV10 was typically 35 to 45% narrower than by G₀W₀ in our tests."], "caution": "The crystal's structure or ground state is in some doubt; see the notes after the results.", "values": {"refractive_index_at_long_wavelengths": 1.84, "electronic_permittivity": 3.37, "refractive_index_at_589_nm": 1.92, "refractive_index_at_589_nm_by_polarisation": {"at 32° from c": 1.61, "at 9° from a": 1.95, "at 45° from b": 2.15}, "birefringence_at_long_wavelengths": 0.45, "birefringence_at_589_nm": 0.548, "abbe_number": 12, "onset_of_direct_absorption_at_1_per_μm_eV": 3.31, "onset_above_band_gap_eV": 0.01, "onset_of_direct_absorption_at_10_per_μm_eV": 3.34, "direct_absorption_at_589_nm_per_μm": 0, "efficiency_of_an_ideal_solar_cell_0.5_μm_thick_by_direct_absorption_percent": 1.9}, "structure": {"cell": {"a": 6.824, "b": 7.11, "c": 13.761, "alpha": 78.1, "beta": 72.96, "gamma": 67.42}, "sites": [["C", "2i", 0.0394, 0.3974, 0.3919], ["C", "2i", 0.1349, -0.025, 0.2399], ["C", "2i", -0.0292, 0.7437, 0.8876], ["C", "2i", 0.1545, 0.1549, 0.183], ["C", "2i", 0.1125, 0.543, 0.3171], ["C", "2i", 0.006, 0.1081, 0.7765], ["C", "2i", 0.1149, 0.8259, 0.901], ["C", "2i", 0.135, 0.0096, 0.8483], ["C", "2i", 0.1936, 0.2155, 0.4244], ["C", "2i", 0.1929, 0.5658, 0.5643], ["C", "2i", 0.3389, 0.4987, 0.2792], ["C", "2i", 0.2846, 0.1041, 0.8627], ["C", "2i", 0.415, 0.1751, 0.3861], ["C", "2i", 0.4859, 0.3196, 0.3139], ["H", "2i", -0.0419, 0.6018, 0.931], ["H", "2i", 0.2235, 0.9012, 0.299], ["H", "2i", 0.2649, 0.2193, 0.195], ["H", "2i", 0.1349, 0.1061, 0.4806], ["H", "2i", 0.1925, 0.2846, 0.6935], ["H", "2i", 0.1961, 0.2657, 0.8742], ["H", "2i", 0.3558, 0.0266, 0.9275], ["H", "2i", 0.3978, 0.6051, 0.2209], ["H", "2i", 0.4034, 0.6571, 0.4631], ["H", "2i", 0.3408, 0.709, 0.7164], ["H", "2i", 0.419, 0.0984, 0.7949], ["H", "2i", 0.4676, 0.9659, 0.5881], ["O", "2i", 0.2407, 0.7057, 0.4919], ["O", "2i", 0.3405, 0.4132, 0.5922], ["N", "2i", 0.0368, 0.2847, 0.7186], ["Cl", "2i", 0.2807, 0.6845, -0.015]], "relaxed_in": "r²SCAN+rVV10", "starting_structure": "a measured one from the Crystallography Open Database"}, "ground_state": {"method": "r²SCAN+rVV10", "program": "dft", "energy_above_hull_meV_per_atom": 210, "magnetic_order": "none"}, "notes_on_the_results": {"notes": ["Every transition is moved up by 0.71 eV, which makes the least direct gap 3.31 eV, as in HSE06. That is also its band gap, to within 0.02 eV.", "The transition across r²SCAN+rVV10's least direct gap, at Γ, is forbidden or nearly so: its Kane energy 2|p|²/m is under 0.01 eV. The first transition at that point whose mean Kane energy is 1 eV or more lies 0.98 eV higher. But absorption is strong just above that gap, so the transition across the least direct gap doesn't describe the edge.", "Some polarisation reaches 1 per μm at 3.31 eV, and at 3.47 eV all of them do, a spread of 0.17 eV. The first polarisation lies at 45° from b and the last at 29° from c, 87° apart.", "Up to 10 eV, the mean ε₂, smoothed by 0.1 eV, has 6 peaks, of which the lowest in energy and the most prominent are 2.8 at 3.5 eV, 2.6 at 4.4 eV, 3.7 at 5.6 eV and 2.9 at 6.2 eV.", "The remaining notes are on the crystal's structure and ground state.", "The crystal's relaxation moved far from the starting structure."]}, "run_times": {"this_property": ["HSE06 single point with band energies (60 atoms, 18 k-points, bands at 7 k-points): 42 s on 32 vCPUs (Intel Xeon).", "r²SCAN+rVV10 single point with independent-particle optics (60 atoms, 32 k-points, 8-point k-mesh for the optics, 235 bands, k·p interpolation between the k-points): 47 s on 16 vCPUs (Intel Xeon).", "r²SCAN+rVV10 single point with independent-particle optics (60 atoms, 32 k-points, 1 k-point for the optics, 84 empty bands): 40 s on 16 vCPUs (Intel Xeon).", "Together these used 46 vCPU-minutes."]}}